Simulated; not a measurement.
{"formula": "ScMg6Zr", "space_group": "P4/mmm", "property": "Bader charges", "method": {"name": "r²SCAN, with Bader's analysis of the density", "program": "our DFT code", "known_error": "In our tests on over 100 crystals, our DFT code's and VASP's mean charges of an element differed by 0.01 e in the median, and by about 0.3 e at most, in perchlorates, where our DFT code's match a calculation with all the electrons."}, "notes": ["Sites are numbered by element in the order of the structure's list, and are given only where an element's atoms differ by 0.05 e or more.", "A Bader charge is not an oxidation state: in a salt it's usually smaller, and in an alloy it also counts how the atoms share the space.", "Our own script averages the atoms' charges, and gives any maximum of the density on a bond between two like atoms of a non-metal or metalloid to those atoms.", "Electrons between the atoms, as in an electride, count as an atom's unless the density has a maximum there.", "The remaining notes are on the crystal's structure and ground state.", "r²SCAN can give a metal moments that are too large, or that the real one lacks, and can choose the wrong order."], "values": {"mean_charges_e": {"Sc": 0.86, "Mg": 0.4, "Zr": -3.25}, "charges_of_unlike_sites_e": {"Mg1": -0.61, "Mg2": 0.87, "Mg3": 0.53}, "mean_basin_volumes_Å3": {"Sc": 18.5, "Mg": 17.3, "Zr": 57.9}}, "structure": {"cell": {"a": 4.505, "c": 8.868}, "sites": [["Sc", "1a", 0, 0, 0], ["Mg", "1c", 0.5, 0.5, 0], ["Mg", "1d", 0.5, 0.5, 0.5], ["Mg", "4i", 0, 0.5, 0.251], ["Zr", "1b", 0, 0, 0.5]], "relaxed_in": "r²SCAN", "starting_structure": "a calculated one from the Alexandria database"}, "ground_state": {"method": "r²SCAN", "program": "our DFT code", "energy_above_hull_meV_per_atom": 10, "magnetic_order": "antiferromagnetic"}, "run_times": {"this_property": ["Our DFT code, r²SCAN single point with Bader charges (16 atoms, 256 k-points, spin-polarised): 29 s on 16 vCPUs (AMD EPYC)."]}}